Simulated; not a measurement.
{"formula": "NbB", "space_group": "Cmcm", "property": "relaxed structure and ground state", "method": {"name": "r²SCAN+D3", "program": "dft", "in_general": "The crystal is relaxed with density functional theory in a plane-wave PAW code, using r²SCAN+D3, with spin. That is r²SCAN, a meta-GGA functional, with the D3(BJ) correction for dispersion forces. DFT starts from a learned potential's guess (PET-MAD or PET-OMat) where that lies near the starting structure, and from the starting structure too where the guess goes far. A few collinear magnetic orders are tried wherever a moment survives, and the relaxation keeps the starting symmetry unless such an order lowers it. All this is at 0 K, for perfectly ordered crystals, without zero-point energy, spin–orbit coupling or a Hubbard U. D3 adds an attraction between pairs of atoms, whose strength goes by their elements and their numbers of neighbours. It is used with Becke–Johnson damping and without its three-body term. D4 has one, but its pair terms differ too, since they depend on charges and have other fitted numbers. In the binding between layers, chains or molecules, that difference outweighed the triples in about half of 38 crystals that we compared. For some elements the pairs' strength can change abruptly with the number of neighbours, which put steps of up to 75 meV per atom in the energies of their measured crystals as we scaled the cells. Such steps turned up with Cr, Mn, Fe, Co, Ni, Ge, Mo, Tc, Ru, Pd, In, Sn, W, Re, Tl and Pb, though seldom with some of them."}, "structure": {"cell": {"a": 3.284, "b": 8.707, "c": 3.154}, "sites": [["Nb", "4c", 0, 0.1454, 0.25], ["B", "4c", 0, 0.4415, 0.25]], "relaxed_in": "r²SCAN+D3", "starting_structure": "a measured one from the Crystallography Open Database", "before_relaxation": {"space_group": "Cmcm", "cell": {"a": 3.298, "b": 8.724, "c": 3.166}, "sites": [["Nb", "4c", 0, 0.146, 0.25], ["B", "4c", 0, 0.444, 0.25]]}}, "values": {"volume_Å3_per_atom": 11.27, "density_g_per_cm3": 7.64, "formation_energy_eV_per_atom": -0.873, "band_gap_eV": 0.0, "magnetic_order": "none"}, "measured": ["Measured at an unlisted temperature: a = 3.298 Å, b = 8.724 Å and c = 3.166 Å (Acta Chemica Scandinavica, 1950; COD 1511254). The relaxed volume is 1.0% smaller. In the measured cell, the relaxed fractional coordinates put every atom within 0.03 Å of its measured place."], "notes_on_the_results": {"notes": ["Relaxed NbB: space group Cmcm, 4 atoms in the primitive cell, 11.27 Å³ per atom, 7.64 g/cm³", "Neighbours: Nb has 7 B (4 at 2.40, 2 at 2.42 and 1 at 2.58 Å) and 10 Nb at 2.92 to 3.28 Å. B has 2 B at 1.88 Å (114° apart) and 7 Nb (4 at 2.40, 2 at 2.42 and 1 at 2.58 Å).", "Formation energy: −0.873 eV per atom, from bcc Nb (space group Im-3m) and α-rhombohedral B (space group R-3m).", "Magnetism: no moments. No lower state came from starting with parallel spins.", "Band gap (r²SCAN+D3): none, so it is a metal. Its electrons could fill whole bands, but these overlap the next by at least 1.91 eV. The density of states at the Fermi level, averaged over about 0.1 eV, is 0.23 per eV per atom."]}, "run_times": {"this_calculation": ["r²SCAN+D3 single point, 4 runs (4 atoms): from 3 s (672 k-points, light settings) to 14 s (672 k-points, spin-polarised, light settings) on 4 vCPUs, summing to 28 s.", "r²SCAN+D3 relaxation (4 atoms, 864 k-points, 8 steps): 28 s on 4 vCPUs (Intel Xeon).", "r²SCAN+D3 relaxation (4 atoms, 4,480 k-points, 8 steps): 24 s on 16 vCPUs (AMD EPYC).", "r²SCAN+D3 single point with band energies (4 atoms, 972 k-points, bands at 704 k-points): 8 s on 4 vCPUs (AMD EPYC).", "s-dftd3, D3 dispersion energies at several volumes (4 atoms): 1 s on 4 vCPUs (AMD EPYC).", "Together these used 11 vCPU-minutes."]}}